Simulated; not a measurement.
{"formula": "Cs4HF3", "space_group": "Pm-3m", "property": "Bader charges", "method": {"name": "r²SCAN+rVV10, with Bader's analysis of the density", "program": "our DFT code", "known_error": "In our tests on over 100 crystals, our DFT code's and VASP's mean charges of an element differed by 0.01 e in the median, and by about 0.3 e at most, in perchlorates, where our DFT code's match a calculation with all the electrons."}, "notes": ["A Bader charge is not an oxidation state: in a salt it's usually smaller, and in an alloy it also counts how the atoms share the space.", "Our own script averages the atoms' charges, and gives any maximum of the density on a bond between two like atoms of a non-metal or metalloid to those atoms.", "The remaining notes are on the crystal's structure and ground state.", "The gap in r²SCAN+rVV10 is typically 20 to 30% too narrow, by our tests."], "values": {"mean_charges_e": {"Cs": 0.85, "H": -0.74, "F": -0.89}, "mean_basin_volumes_Å3": {"Cs": 36.5, "H": 15.9, "F": 18.0}}, "structure": {"cell": {"a": 5.998}, "sites": [["Cs", "1a", 0, 0, 0], ["Cs", "3c", 0, 0.5, 0.5], ["H", "1b", 0.5, 0.5, 0.5], ["F", "3d", 0.5, 0, 0]], "relaxed_in": "r²SCAN+rVV10", "starting_structure": "a calculated one from the Alexandria database"}, "ground_state": {"method": "r²SCAN+rVV10", "program": "our DFT code", "energy_above_hull_meV_per_atom": 7, "magnetic_order": "none"}, "run_times": {"this_property": ["Our DFT code, r²SCAN+rVV10 single point with Bader charges (8 atoms, 256 k-points): 5 s on 4 vCPUs (AMD EPYC)."]}}